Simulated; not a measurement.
{"formula": "Nb5Ni4As4", "space_group": "I4/m", "property": "optical response and colour of a metal", "method": {"name": "r²SCAN", "program": "dft", "known_error": "In our tests on 21 metals, its reflectance near 633 nm missed the measured one by 4 percentage points in the median, but by 19 to 28 in copper, TiN and AuAl₂, and in an earlier test by 38 in VN."}, "notes": ["The spectrum is that of independent particles, without local fields or spin–orbit coupling. The free electrons' damping isn't calculated, but taken as 0.1 eV. The transitions between bands are smeared by 0.1 eV, and their lifetimes, which would smooth peaks and dips, are left out.", "A reflectance is a flat surface's at normal incidence, and the colour is that of its mirror reflection in daylight. They and ε are means over polarisations. The film is free-standing and has that mean ε, and the sunlight is AM1.5G. The sphere is far smaller than the wavelength, and a value for a range is a mean over photon energy.", "The lowest plasmon is taken as the first energy at which ε₁ rises through zero with an ε₂ under 2, or under 5 if that zero is sharp. The strongest peak of energy loss can lie far higher. Over 8 eV ε₁ often grazes zero, so the plasmon can be many eV wide, and another zero could have counted. Its energy hasn't been tested against measurement."], "values": {"unscreened_plasma_energy_of_free_electrons_eV": 2.25, "least_unscreened_plasma_energy_over_polarisations_eV": 2.19, "polarisation_of_plasmon_and_onset": "none, as they are those of the mean ε", "lowest_plasmon_eV": 21.24, "interband_onset_eV": null, "reflectance_percent": {"450 nm": 50, "550 nm": 52, "633 nm": 52, "650 nm": 53}, "permittivity_at_633_nm": {"ε1": 4.5, "ε2": 22}, "interband_ε2": {"0.5 eV": 61, "0.75 eV": 53, "1 eV": 41, "1.25 eV": 34, "1.5 eV": 29, "2 eV": 22, "3 eV": 16, "5 eV": 10}, "colour_CIELAB": {"L*": 77, "a*": 0, "b*": 2, "C*": 2}, "sunlight_absorbed_by_an_opaque_piece_percent": 44, "daylight_through_a_10_nm_film_percent": 21, "width_of_hyperbolic_range_eV": 0.0, "absorption_of_a_small_sphere_in_water_um2_per_um3": {"400 to 700 nm": 12, "700 to 1350 nm": 4.3}, "mean_interband_ε2_from_800_to_2500_nm": 42}, "structure": {"cell": {"a": 10.164, "c": 3.644}, "sites": [["Nb", "2a", 0, 0, 0], ["Nb", "8h", 0.3057, 0.3708, 0], ["Ni", "8h", 0.1068, 0.5818, 0], ["As", "8h", 0.0575, 0.2593, 0]], "relaxed_in": "r²SCAN", "starting_structure": "a calculated one from the Open Quantum Materials Database"}, "ground_state": {"method": "r²SCAN", "program": "dft", "energy_above_hull_meV_per_atom": 0, "magnetic_order": "none"}, "notes_on_the_results": {"notes": ["The free electrons' plasma energy is 2.25 eV (2.2 across c and 2.4 along c). The mean ε₁ first rises through zero at 0.30 eV, but with an ε₂ of 96 that is too damped to count as a plasmon. The lowest zero that is sharp, or has little loss, is the plasmon at 21.24 eV.", "The mean ε₂ of the transitions between bands is already over 1 at 0.3 eV, the lowest energy that is looked at, so no onset is given. A clear window, in which it stays under 1 just above the plasmon, is looked for only where the plasmon lies under 5 eV.", "The absorption of a small sphere of it in water has no strong, clear peak between 0.5 and 5 eV, but rises to 45 μm² per μm³ by 5 eV. The sphere's plasmon needs ε₁ near −3.5 and a small ε₂.", "From 6.40 eV to 6.94 eV, ε₁ is negative for one polarisation and positive for another, and that is the widest of several such stretches. But to count as hyperbolic it has to be larger in size than ε₂ in both, and no such range is 0.05 eV wide. Within that stretch it comes nearest at 6.48 eV, where ε is −0.25 + 8.4i across c and 0.40 + 8.7i along c."]}, "run_times": {"this_property": ["r²SCAN single point with independent-particle optics (13 atoms, 324 k-points, 162-point k-mesh for the optics, 203 bands, k·p interpolation between the k-points): 85 s on 4 vCPUs (AMD EPYC)."]}}